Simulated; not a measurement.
{"material": "I4/mmm Pt₂Si(100) on P4₂/mnm V₈N(110)", "family": "joints between two conductors", "design": {"substrate": "V8N", "film": "Pt2Si", "fit": 1}, "method": "One abrupt interface between two stoichiometric slabs in vacuum, at 0 K, with the film strained to the substrate. Indices are on the axes of each space group's standard setting. Each crystal was relaxed beforehand in r²SCAN+rVV10 in VASP. The learned potential PET-MAD ranked its faces and endings, and with D3 chose the arrangement, and but for magnetic metals and some other magnets set the film's thinning and inner displacements and each slab's far face, which DFT holds as they are. r²SCAN+rVV10 in our DFT code (PAW, 480 eV, dipole correction) relaxed up to 6 Å on each side of the interface, and the same atoms of each slab alone, for up to three pairs of endings. The values are those of the pair with the highest work of separation less the cost of its two cuts, which is the potential's less what the bare slabs gain in DFT.", "check_against_measurements": {"summary": "The works were compared with published values for 30 pairs. The 6 pairs of solid elements, whose values rest on estimated surface energies, were 0.27 J/m² off (root mean square), but the 24 of a metal on a carbide, nitride or boride, mostly measured as liquid drops and then raised by 28% (the median by which the solid metals' calculated surface energies exceed their liquids' measured surface tensions), were 1.3 J/m² too high on average, and their differences hardly beat predicting none (1.15 against 1.26 J/m²). The work functions of 41 faces, nearly all of elements, were 0.31 eV off, and 0.11 eV too low on average. Works between other compounds, and the distance, are unchecked. About a fifth of the library was added after this comparison: most of its magnets, ordered alloys and semimetals, every crystal of over 24 atoms, and those with Pr, Nd or a noble gas.", "properties": {"work of separation": {"bar": "missed, with an error in a change of 1.18 J/m², against a bar of 0.45 and 1.44 for predicting no change", "least_change_taken_as_resolved": "1.45 J/m²"}, "contact potential": {"bar": "missed, with an error in a change of 0.41 eV, against a bar of 0.30 and 0.82 for predicting no change", "least_change_taken_as_resolved": "0.45 eV"}}}, "warnings": ["Nothing tests how far the two crystals would react in time, or whether this interface could be grown. Other faces, endings or oxygen contents can give very different values."], "caution": "Some of these results are doubtful; see the notes after them.", "substrate": {"formula": "V8N", "space_group": "P4_2/mnm", "lattice_lengths_A": [8.673, 8.673, 2.954], "face": "(110)", "cells_in_the_ending": 1, "outer_planes_before_relaxing": "V₂, V at 0.3 Å, V₄ at 1.5 Å, V at 2.6 Å (the cut goes through a plane of V₃, and leaves it partly filled, with V₂)", "on_the_relaxed_bare_face": "each element's outermost atom lies at a depth of 0.0 Å for V and 4.3 Å for N", "bare_work_function_eV": 3.88}, "film": {"formula": "Pt2Si", "space_group": "I4/mmm", "lattice_lengths_A": [3.938, 3.938, 5.954], "face": "(100)", "cells_in_the_ending": 1, "outer_planes_before_relaxing": "Pt₂Si, Pt₂Si at 2.0 Å", "on_the_relaxed_bare_face": "each element's outermost atom lies at a depth of 0.0 Å for Si and 0.1 Å for Pt", "note": "The lattice lengths are the unstrained crystal's, and the bare levels the strained film's.", "bare_work_function_eV": 5.4}, "fit": "3 cells of Pt₂Si(100) on 2 of V₈N(110), with [001] along [001], in 72.5 Å² and 126 atoms; the film is strained by +3.8% and −0.8% in the plane and −1.6% along its normal", "values": {"work_of_separation_J_per_m2": 4.52, "shortest_distance_across_A": 2.4, "contact_potential_eV": 1.51}, "standard_errors": {}, "definitions": {"work_of_separation_J_per_m2": "The energy to part the interface into two relaxed slabs, with the film still strained.", "shortest_distance_across_A": "The shortest distance between an atom of the substrate and one of the film.", "contact_potential_eV": "The film's work function less the substrate's, on the bare faces that join."}, "search": ["the learned potential PET-MAD, with D3's dispersion, relaxed 30 placings of 3 pairs of endings, and has a work of separation of 4.97 J/m² for this one", "V₈N ends, before relaxing and in one cell of its face, in V₂, V at 0.3 Å, V₄ at 1.5 Å, V at 2.6 Å (the cut goes through a plane of V₃, and leaves it partly filled, with V₂)", "Pt₂Si ends, before relaxing and in one cell of its face, in Pt₂Si, Pt₂Si at 2.0 Å"], "other_endings": ["in the same DFT with V₈N ending in V, V₄N₂ at 1.4 Å, V₃ at 2.9 Å (the cut goes through a plane of V₃, and leaves it partly filled, with V), which ranks 0.97 J/m² behind: contact potential +1.39 eV and work of separation 3.54 J/m², with a bare work function of 4.01 eV for V₈N and Pt–N nearest across (its joined cell's furthest atom, of Si, moved 1.34 Å; less sure, for a rearranged joined cell)", "in the same DFT with V₈N ending in V₃, V₄N₂ at 1.6 Å, V₃ at 3.1 Å, which ranks 0.97 J/m² behind: contact potential +1.69 eV and work of separation 3.64 J/m², with a bare work function of 3.70 eV for V₈N and Si–V nearest across (its joined cell's furthest atom, of Pt, moved 0.66 Å)"], "bonding": "shortest distance across 2.40 Å (Si–V, the film's atom first); contacts within 1.17 times their covalent radii and 0.7 Å of both atoms' shortest: Si–V 19.3 per nm² at 2.40–3.03 Å, Pt–V 35.9 per nm² at 2.50–3.15 Å", "structure": {"cell_A": [[5.908, 0.0, 0.0], [0.0, 12.265, 0.0], [0.0, 0.0, 35.84]], "symbols": "V V V V V N N V V V V V V V V V V V V V V V V N N V V V V V V V V V V V V V V V V N N V V V V V V V V V V V V V V V V N N V V V V V V V V V V V Pt Pt Si Pt Pt Si Pt Pt Si Pt Pt Si Pt Pt Si Pt Pt Si Pt Pt Si Pt Pt Si Pt Pt Si Pt Pt Si Pt Pt Si Pt Pt Si Pt Pt Si Pt Pt Si Pt Pt Si Pt Pt Si Pt Pt Si Pt Pt Si", "substrate_atoms": 72, "positions_from_the_learned_potential_A": [[0.0, 6.12, 6.52], [1.48, 8.1, 7.64], [1.48, 4.17, 7.64], [1.47, 10.96, 7.83], [1.47, 1.3, 7.83], [5.9, 12.26, 7.48], [1.48, 6.13, 7.73], [0.0, 6.14, 9.09], [5.91, 3.01, 9.24], [5.91, 9.25, 9.24], [0.0, 12.26, 9.53], [1.48, 4.55, 10.65], [1.48, 7.72, 10.65], [1.48, 1.57, 10.8], [1.48, 10.69, 10.8], [0.0, 6.13, 11.86], [0.0, 3.14, 12.2], [0.0, 9.12, 12.2], [0.0, 0.0, 12.4], [1.48, 1.94, 13.79], [1.47, 10.37, 13.75], [1.47, 4.73, 13.82], [1.48, 7.5, 13.77], [5.91, 6.11, 13.78], [1.48, 0.02, 13.77], [5.9, 0.04, 15.15], [5.91, 9.13, 15.27], [0.02, 3.11, 15.42], [0.0, 6.13, 15.71], [1.46, 10.72, 16.68], [1.52, 1.51, 16.8], [1.53, 7.78, 16.83], [1.43, 4.51, 17.04], [5.83, 12.13, 18.03], [5.78, 9.37, 18.11], [0.2, 2.8, 18.37], [2.96, 6.12, 6.52], [4.43, 8.1, 7.64], [4.43, 4.17, 7.64], [4.43, 10.96, 7.83], [4.42, 1.3, 7.83], [2.95, 12.26, 7.48], [4.43, 6.13, 7.73], [2.96, 6.14, 9.09], [2.95, 3.01, 9.24], [2.95, 9.25, 9.24], [2.95, 12.26, 9.53], [4.43, 4.55, 10.65], [4.43, 7.72, 10.65], [4.43, 1.57, 10.8], [4.43, 10.69, 10.8], [2.95, 6.13, 11.86], [2.95, 3.14, 12.2], [2.95, 9.12, 12.2], [2.95, 0.0, 12.4], [4.43, 1.94, 13.79], [4.42, 10.36, 13.72], [4.43, 4.73, 13.82], [4.44, 7.5, 13.76], [2.95, 6.12, 13.76], [4.43, 0.02, 13.77], [2.94, 0.05, 15.16], [2.94, 9.12, 15.27], [2.98, 3.14, 15.44], [2.94, 6.1, 15.67], [4.41, 10.72, 16.59], [4.45, 1.56, 16.75], [4.39, 7.76, 16.79], [4.5, 4.53, 17.0], [3.0, 12.12, 18.05], [2.98, 9.38, 18.12], [3.02, 3.01, 18.43], [2.9, 10.88, 29.21], [5.64, 10.88, 29.21], [4.27, 0.66, 29.32], [5.78, 0.66, 27.34], [2.75, 0.66, 27.34], [1.31, 10.88, 27.44], [2.8, 10.88, 25.43], [5.73, 10.88, 25.43], [4.27, 0.66, 25.44], [5.8, 0.66, 23.54], [2.72, 0.67, 23.54], [1.33, 10.86, 23.41], [2.81, 10.95, 21.42], [5.81, 11.05, 21.37], [4.24, 0.65, 21.76], [4.43, 1.27, 19.56], [1.51, 1.02, 19.73], [1.41, 10.73, 19.47], [2.9, 2.7, 29.21], [5.64, 2.7, 29.21], [4.27, 4.75, 29.32], [5.78, 4.75, 27.34], [2.75, 4.75, 27.34], [1.31, 2.71, 27.44], [2.8, 2.71, 25.43], [5.73, 2.71, 25.43], [4.27, 4.75, 25.44], [5.79, 4.74, 23.6], [2.73, 4.72, 23.58], [1.3, 2.71, 23.47], [2.72, 2.82, 21.48], [5.7, 2.73, 21.58], [4.26, 4.71, 21.76], [5.36, 4.8, 19.65], [2.95, 5.95, 18.43], [1.79, 4.57, 20.02], [2.9, 6.79, 29.21], [5.64, 6.79, 29.21], [4.27, 8.84, 29.32], [5.78, 8.84, 27.34], [2.75, 8.84, 27.34], [1.31, 6.79, 27.44], [2.8, 6.79, 25.43], [5.73, 6.79, 25.43], [4.27, 8.84, 25.44], [5.8, 8.88, 23.49], [2.81, 8.83, 23.41], [1.34, 6.82, 23.45], [2.6, 6.42, 21.43], [5.61, 6.75, 21.72], [4.38, 9.08, 21.57], [4.36, 7.88, 19.61], [1.43, 8.15, 19.69], [0.06, 6.56, 18.27]], "relaxed_positions_A": [[0.0, 6.12, 6.52], [1.48, 8.1, 7.64], [1.48, 4.17, 7.64], [1.47, 10.96, 7.83], [1.47, 1.3, 7.83], [5.9, 12.26, 7.48], [1.48, 6.13, 7.73], [0.0, 6.14, 9.09], [5.91, 3.01, 9.24], [5.91, 9.25, 9.24], [0.0, 12.26, 9.53], [1.48, 4.55, 10.65], [1.48, 7.72, 10.65], [1.48, 1.57, 10.8], [1.48, 10.69, 10.8], [0.0, 6.13, 11.86], [0.0, 3.14, 12.2], [0.0, 9.12, 12.2], [0.0, 0.0, 12.4], [1.48, 1.94, 13.79], [1.47, 10.37, 13.75], [1.48, 4.74, 13.83], [1.49, 7.51, 13.78], [5.91, 6.12, 13.78], [1.48, 0.02, 13.77], [5.91, 0.04, 15.16], [5.92, 9.13, 15.28], [0.02, 3.12, 15.44], [0.02, 6.13, 15.7], [1.47, 10.7, 16.67], [1.51, 1.52, 16.79], [1.55, 7.8, 16.87], [1.44, 4.49, 17.07], [5.82, 12.11, 18.02], [5.79, 9.38, 18.12], [0.16, 2.79, 18.37], [2.96, 6.12, 6.52], [4.43, 8.1, 7.64], [4.43, 4.17, 7.64], [4.43, 10.96, 7.83], [4.42, 1.3, 7.83], [2.95, 12.26, 7.48], [4.43, 6.13, 7.73], [2.96, 6.14, 9.09], [2.95, 3.01, 9.24], [2.95, 9.25, 9.24], [2.95, 12.26, 9.53], [4.43, 4.55, 10.65], [4.43, 7.72, 10.65], [4.43, 1.57, 10.8], [4.43, 10.69, 10.8], [2.95, 6.13, 11.86], [2.95, 3.14, 12.2], [2.95, 9.12, 12.2], [2.95, 0.0, 12.4], [4.43, 1.93, 13.79], [4.43, 10.37, 13.73], [4.44, 4.74, 13.83], [4.43, 7.5, 13.79], [2.96, 6.11, 13.77], [4.43, 0.02, 13.77], [2.95, 0.04, 15.16], [2.94, 9.13, 15.28], [2.97, 3.15, 15.45], [2.96, 6.1, 15.69], [4.42, 10.71, 16.59], [4.45, 1.57, 16.74], [4.39, 7.76, 16.81], [4.5, 4.53, 17.03], [3.02, 12.09, 18.04], [3.01, 9.42, 18.15], [3.02, 2.99, 18.46], [2.86, 10.88, 29.25], [5.6, 10.88, 29.25], [4.23, 0.67, 29.36], [5.74, 0.66, 27.38], [2.71, 0.66, 27.38], [1.27, 10.89, 27.49], [2.76, 10.89, 25.48], [5.69, 10.89, 25.48], [4.22, 0.67, 25.48], [5.76, 0.66, 23.58], [2.68, 0.68, 23.57], [1.29, 10.86, 23.45], [2.78, 10.95, 21.48], [5.75, 11.05, 21.4], [4.2, 0.67, 21.82], [4.44, 1.23, 19.58], [1.54, 1.02, 19.7], [1.4, 10.75, 19.53], [2.86, 2.71, 29.25], [5.6, 2.71, 29.25], [4.23, 4.75, 29.36], [5.74, 4.75, 27.38], [2.71, 4.75, 27.38], [1.27, 2.71, 27.49], [2.76, 2.71, 25.48], [5.69, 2.71, 25.48], [4.22, 4.76, 25.48], [5.75, 4.73, 23.64], [2.69, 4.72, 23.62], [1.26, 2.7, 23.5], [2.69, 2.79, 21.52], [5.65, 2.73, 21.6], [4.22, 4.7, 21.8], [5.29, 4.8, 19.68], [2.91, 5.93, 18.5], [1.72, 4.52, 20.08], [2.86, 6.79, 29.25], [5.6, 6.8, 29.25], [4.23, 8.84, 29.36], [5.74, 8.84, 27.38], [2.71, 8.84, 27.38], [1.27, 6.8, 27.49], [2.76, 6.8, 25.48], [5.69, 6.8, 25.48], [4.22, 8.84, 25.48], [5.76, 8.88, 23.53], [2.77, 8.81, 23.44], [1.31, 6.81, 23.49], [2.55, 6.41, 21.44], [5.55, 6.76, 21.78], [4.34, 9.08, 21.59], [4.4, 7.86, 19.62], [1.45, 8.19, 19.7], [0.09, 6.52, 18.28]], "largest_force_eV_per_A": 0.022}, "notes_on_the_results": {"warnings": ["The joined cell has rearranged, moving an atom of Si in Pt₂Si by 1.9 Å, and another search could end elsewhere."]}, "run_times": ["structure search with the learned potential PET-MAD and D3 (126 atoms): 286 s on 16 vCPUs (AMD EPYC).", "r²SCAN+rVV10 relaxation of a slab in our DFT code, 7 runs (54 to 126 atoms): 60 to 501 s each on 16 vCPUs (AMD EPYC).", "r²SCAN+rVV10 single point of a slab in our DFT code, 6 runs (54 to 126 atoms): 65 to 426 s each on 16 vCPUs (AMD EPYC).", "r²SCAN+rVV10 single point of a slab in our DFT code (126 atoms): 226 s on 60 vCPUs (Intel Xeon)."]}